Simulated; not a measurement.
{"formula": "Sr2CuPtO6", "space_group": "P2_1/c", "property": "relaxed structure and formation energy", "method": {"name": "r²SCAN+U (U = 3 eV on Cu)", "program": "our DFT code", "known_error": "On oxides, oxysalts and halides of mono- and divalent Cu in our tests, each left out of the fit of its elements' energies, it missed measured formation enthalpies by 0.02 eV per atom on average. Its competing phases and elements may have used any of our builds. Put on one zero, their energies agreed within 0.13 meV per atom in nine of ten, but about one magnetic run in fifty ended in another state."}, "notes": ["A learned potential took the relaxation's first steps, and DFT finished it. No distortion of lower symmetry was looked for, except any that an order of spins or orbitals brings, so the crystal may be unstable against one.", "The values with spin–orbit coupling rest on a further run, with no atom moved and the spins started along c. All the others leave it out. In our tests on six compounds, our DFT code and VASP differed by 0.01 eV per atom on average in the coupling's effect on the formation energy.", "The hull is built from a list of measured and predicted phases of these elements, in the same method. Most of those were relaxed by a learned potential and then loosely by DFT, which in a few left the potential's cell as it was.", "The energies of the metals with a U, and of O₂, F₂ and Cl₂, each have a shift that is fitted to measured formation enthalpies.", "The states at the Fermi level are averaged over about 0.1 eV.", "A label such as O1 counts that element's sites, in the structure's order.", "The formation energy is relative to fcc Sr (ferromagnetic in r²SCAN, unlike the real metal; the moments lower that metal by about 8 meV per Sr atom), Cu's fitted energy, fcc Pt and O₂'s fitted energy.", "Our list of phases has no other structure of this formula, so none was compared.", "The magnetic orders were compared without spin–orbit coupling, which is strong on Pt, and can change which is lowest.", "r²SCAN+U can choose the wrong magnetic order, or give one to a crystal that really has none."], "caution": "Some of these results are doubtful; see the notes after them.", "values": {"formation_energy_eV_per_atom": -1.688, "energy_above_hull_meV_per_atom": 61, "band_gap_eV": 0.0, "states_at_fermi_level_per_eV_per_atom": 0.36, "unenhanced_sommerfeld_coefficient_mJ_per_K2_per_mol_of_atoms": 0.85, "density_g_per_cm3": 7.14, "volume_Å3_per_atom": 12.33, "magnetic_order": "ferromagnetic", "kind_of_order_is_decided_in_this_method": true, "net_moment_μB_per_formula_unit": 3.0, "formation_energy_with_spin_orbit_eV_per_atom": -1.708, "band_gap_with_spin_orbit_eV": 0.0, "states_at_fermi_level_with_spin_orbit_per_eV_per_atom": 0.23, "dimensions_of_bonding": 3, "is_polar": false, "nearest_neighbours_Å": {"Cu–O": 1.94, "Pt–O": 1.95, "Sr–O": 2.47}, "neighbours": {"Sr": "11 O at 2.47 to 3.18 Å [1 more O at 3.29 Å]", "Cu": "6 O (2 at 1.94, 2 at 2.11 and 2 at 2.12 Å) [CuO₆ octahedron, angles 87 to 93°]", "Pt": "6 O (2 at 1.95, 2 at 1.96 and 2 at 1.97 Å) [PtO₆ octahedron]", "O1": "1 Cu at 1.94 Å, 1 Pt at 1.97 Å (Cu–O–Pt 155°) and 3 Sr (1 at 2.47, 1 at 2.67 and 1 at 3.02 Å)", "O2": "1 Pt at 1.96 Å, 1 Cu at 2.11 Å (Pt–O–Cu 162°) and 4 Sr at 2.52 to 3.15 Å", "O3": "1 Pt at 1.95 Å, 1 Cu at 2.12 Å (Pt–O–Cu 161°) and 4 Sr (3 at 2.52 to 2.79 and 1 at 3.18 Å)"}, "shortest_distances_of_other_pairs_Å": {"Sr–Cu": 3.29, "Sr–Pt": 3.3, "Sr–Sr": 3.81, "Cu–Pt": 3.82}, "lowest_mixture_of_other_formulas": [{"formula": "Sr2Pt3O9", "space_group": "I23", "share_of_atoms": 0.35, "formation_energy_eV_per_atom": -1.499, "structure_is_by_analogy": true}, {"formula": "Sr3CuPtO6", "space_group": "C2/c", "share_of_atoms": 0.275, "formation_energy_eV_per_atom": -2.175, "structure_is_from": "the Materials Project"}, {"formula": "SrCu2O4", "space_group": "I4_1/a", "share_of_atoms": 0.263, "formation_energy_eV_per_atom": -1.443, "structure_is_by_analogy": true}, {"formula": "SrO2", "space_group": "C2/c", "share_of_atoms": 0.113, "formation_energy_eV_per_atom": -2.196, "structure_is_from": "OQMD"}], "energy_above_that_mixture_meV_per_atom": 61}, "structure": {"cell": {"a": 5.742, "b": 5.621, "c": 9.518, "beta": 126.6}, "sites": [["Sr", "4e", 0.25, 0.0229, 0.749], ["Cu", "2a", 0, 0, 0], ["Pt", "2d", 0.5, 0, 0.5], ["O", "4e", 0.1756, 0.0087, 0.2481], ["O", "4e", 0.2793, 0.7215, 0.0378], ["O", "4e", 0.3202, 0.2365, 0.0373]], "relaxed_in": "r²SCAN+U (U = 3 eV on Cu)", "before_relaxation": {"source": "a calculated one from the Alexandria database", "space_group": "P2_1/c", "cell": {"a": 5.658, "b": 5.656, "c": 9.744, "beta": 125.47}, "sites": [["Sr", "4e", 0.2552, 0.0373, 0.7494], ["Cu", "2a", 0, 0, 0], ["Pt", "2d", 0.5, 0, 0.5], ["O", "4e", 0.1825, 0.0101, 0.2519], ["O", "4e", 0.254, 0.7102, 0.0368], ["O", "4e", 0.3283, 0.2153, 0.0355]]}}, "notes_on_the_results": {"notes": ["Through its 11 O, Sr shares faces with 4 Sr, 3 Cu and 3 Pt, edges with 2 Sr, 1 Cu and 1 Pt, and corners with 10 Sr. Through its 6 O, Cu shares faces with 6 Sr, edges with 2 Sr, and corners with 6 Pt. Through its 6 O, Pt shares faces with 6 Sr, edges with 2 Sr, and corners with 6 Cu.", "The SrO₂ in the mixture lies 9 meV per atom below a measured form, which is in space group I4/mmm (COD 1010114).", "Occupations of the d shells' natural orbitals, out of 1 for each spin, with U = 3 eV on Cu: Cu, majority 1.00 × 3, 0.98 × 2 and minority 0.99 × 3, 0.92, 0.37.", "The electrons with a U may settle in several states, and this is the lowest that a search found in this cell.", "The crystal comes out as a metal with its U, which suits insulators: a U favours moments, and an order of charges or orbitals that would open a gap can be missed."]}, "run_times": {"relaxation_and_ground_state": ["The learned potential PET-MAD, first guess at the structure, which DFT may not use (20 atoms): 12 s on 4 vCPUs (Intel Xeon).", "Our DFT code, r²SCAN+U single point, 9 runs (20 atoms): from 11 s (24 k-points, spin-polarised, light settings) to 20 s (36 k-points, spin-polarised) on 4 vCPUs (AMD EPYC), summing to 2.5 min.", "Our DFT code, r²SCAN+U single point, 22 runs (spin-polarised): from 12 s (20 atoms, 120 k-points, light settings) to 2.3 min (40 atoms, 210 k-points) on 16 vCPUs, summing to 19 min.", "Our DFT code, r²SCAN+U search for the lowest filling of the orbitals, 2 runs (20 atoms, 12 k-points, spin-polarised, light settings): 16 to 37 s each on 4 vCPUs (AMD EPYC).", "Our DFT code, r²SCAN+U relaxation, 3 runs (spin-polarised): from 58 s (20 atoms, 150 k-points, 10 steps) to 4.8 min (40 atoms, 80 k-points, 10 steps) on 16 vCPUs (AMD EPYC), summing to 8.9 min.", "Our DFT code, r²SCAN+U single point, 3 runs (spin-polarised, light settings): from 27 s (20 atoms, 96 k-points) to 52 s (40 atoms, 60 k-points) on 16 vCPUs (AMD EPYC), summing to 1.9 min.", "Our DFT code, r²SCAN+U single point with band energies, 2 runs (20 atoms, 392 k-points, spin-polarised): 36 s (bands at 5 k-points) and 49 s (bands at 226 k-points) on 16 vCPUs (AMD EPYC).", "Our DFT code, r²SCAN+U single point with density of states (20 atoms, 80 k-points, 640-point k-mesh for the density of states, spin-polarised): 24 s on 16 vCPUs (AMD EPYC).", "Our DFT code, r²SCAN+U+SOC single point with density of states (20 atoms, 80 k-points, 640-point k-mesh for the density of states): 1.9 min on 16 vCPUs (AMD EPYC).", "Together these used 9.1 vCPU-hours."]}}